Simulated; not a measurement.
{"material": "amorphous As₁₅Ge₁₃Se₇₂", "nominal_atomic_percent": {"As": 15.0, "Ge": 13.0, "Se": 72.0}, "how_its_cells_were_made": "A learned potential (a NEP) cooled 6 melts of about 100 atoms (starting temperature 1200 K) at 0.7 K/ps, under 0.3 GPa, and another, PET-MAD, annealed them. VASP, in r²SCAN+rVV10 without spin, then relaxed each glass's atoms and volume at 0 K. The melts were cooled under a load, which was chosen to bring six trial glasses near their measured densities. So fast a quench leaves more disorder than a real glass has, and the composition may really crystallise or unmix.", "cell": "Number 2 of 6. One cell's values scatter about the glass's.", "atoms_in_the_cell": {"As": 16, "Ge": 13, "Se": 74}, "structure": {"method": "A learned potential's quench, last relaxed in r²SCAN+rVV10 by our DFT code.", "cubic_cell_side_angstrom": 14.54, "positions_angstrom": {"As": [[1.31, 10.22, 12.23], [3.05, 14.34, 7.72], [14.26, 2.08, 3.66], [8.43, 2.75, 6.33], [13.47, 13.01, 12.5], [3.92, 6.42, 10.48], [0.82, 1.69, 11.82], [0.01, 11.9, 7.64], [10.89, 2.18, 3.09], [7.64, 0.01, 8.19], [9.39, 5.97, 7.23], [6.89, 10.0, 9.47], [0.23, 11.42, 0.81], [5.71, 3.45, 11.53], [8.56, 0.67, 1.08], [4.24, 12.42, 10.27]], "Ge": [[0.42, 7.11, 7.74], [11.86, 1.13, 11.21], [5.85, 11.52, 2.35], [4.38, 11.67, 13.69], [8.05, 10.69, 4.22], [2.68, 2.63, 5.56], [10.18, 6.03, 10.78], [3.55, 5.8, 6.89], [9.43, 10.17, 7.55], [12.41, 7.59, 1.86], [10.69, 7.55, 13.44], [8.75, 7.57, 1.98], [13.01, 13.87, 5.56]], "Se": [[12.38, 13.03, 7.68], [3.88, 5.55, 2.42], [4.11, 1.76, 2.46], [1.82, 8.82, 6.85], [1.63, 5.11, 8.11], [4.84, 13.15, 0.96], [13.01, 1.68, 5.71], [7.46, 2.69, 4.1], [4.43, 9.36, 14.34], [9.37, 9.06, 0.22], [9.92, 2.17, 10.31], [0.66, 12.89, 5.52], [3.85, 2.85, 12.98], [1.38, 7.81, 1.44], [8.48, 0.33, 10.49], [11.47, 9.15, 8.18], [10.61, 6.13, 2.45], [2.26, 12.42, 12.81], [4.57, 9.57, 2.15], [13.77, 5.7, 10.89], [0.91, 13.37, 2.04], [5.27, 11.35, 8.34], [14.08, 3.19, 13.18], [9.99, 5.31, 13.04], [7.03, 6.63, 0.62], [14.38, 6.86, 2.97], [12.97, 7.59, 14.11], [11.31, 13.35, 11.48], [9.48, 2.85, 1.18], [6.67, 1.12, 14.12], [7.48, 3.15, 13.14], [4.51, 0.26, 9.63], [11.94, 4.82, 9.72], [12.31, 8.67, 6.0], [14.12, 7.8, 9.86], [14.11, 10.46, 2.96], [12.58, 11.93, 14.47], [6.74, 2.25, 7.94], [4.33, 8.71, 11.19], [13.89, 11.04, 11.08], [7.53, 5.26, 5.95], [1.95, 1.92, 7.71], [9.43, 0.49, 6.66], [5.89, 4.8, 1.54], [1.72, 0.22, 0.23], [11.91, 9.82, 2.62], [5.71, 5.85, 11.99], [11.53, 13.22, 3.77], [3.36, 0.67, 4.39], [4.56, 4.06, 5.66], [10.5, 3.85, 6.87], [8.22, 11.59, 2.02], [8.33, 5.56, 9.42], [5.89, 11.63, 4.72], [2.54, 9.84, 10.2], [2.89, 7.43, 5.28], [12.04, 0.26, 2.13], [12.75, 3.63, 2.56], [2.3, 3.57, 11.34], [1.05, 3.93, 4.46], [1.47, 13.17, 9.15], [13.81, 1.57, 9.93], [13.13, 6.5, 6.31], [12.34, 1.66, 13.51], [6.0, 12.09, 11.96], [8.01, 8.31, 4.15], [9.74, 11.54, 5.64], [2.46, 5.97, 0.53], [5.19, 6.52, 8.43], [10.58, 8.35, 11.21], [7.48, 8.84, 7.37], [7.47, 0.5, 3.34], [2.08, 2.24, 1.35], [8.89, 11.44, 9.45]]}}, "density": {"method": "The volume that VASP's r²SCAN+rVV10 gave after the learned potential's quench.", "known_error": "It was about 4% under the measured density in 32 chalcogenide glasses and films.", "g_per_cm3": 4.31}, "thermal_conductivity": {"method": "Calculated by the harmonic theory of Allen and Feldman, in r²SCAN+rVV10 without spin, by our plane-wave PAW DFT code. That relaxed the cell's atoms again at its volume, to 0.003 eV/Å, and found its force constants by perturbation theory, at 300 eV and Γ. They were interpolated to 4×4×4 wavevectors, with the long-ranged forces of the Born charges. A mode's diffusivity sums its couplings to the others by the heat flux, and we gave that sum's delta function a Gaussian's standard deviation of 0.37 meV, which is four spacings of the lower half of the modes. The modes have Bose–Einstein statistics, and the structure is frozen at every temperature. Anharmonicity, the long free paths of sound waves, any electrons' heat and a film's interfaces are left out.", "known_error": "It usually reads low, and it failed its check on changes. For about 35 chalcogenide glasses and films at room temperature, it gave a median of about 0.75 of the measured value, and 0.6 to 1.15 for eight in ten. Most bulk selenides read about 0.7, as did Ge₂Sb₂Te₅, the best-measured film, while one laboratory's films and two Te-rich glasses mostly read high. It followed the changes among bulk Ge–Ga–Se glasses, but among like tellurides it did worse than assuming none. Other temperatures are unchecked, and many such glasses soften or crystallise below 600 K.", "at_300_k_w_per_m_k": 0.144, "along_x_y_and_z_at_300_k_w_per_m_k": [0.163, 0.127, 0.143], "by_temperature_w_per_m_k": {"100 K": 0.131, "150 K": 0.138, "200 K": 0.142, "250 K": 0.143, "300 K": 0.144, "400 K": 0.145, "500 K": 0.146, "600 K": 0.146}}, "dielectric_response": {"method": "Perturbation theory in r²SCAN+rVV10 by our DFT code, on one shifted k-point, with the ions' part from the harmonic modes at Γ. One soft mode can dominate that part in a cell.", "known_error": "These weren't checked against measurements, and defect levels in a quenched cell's gap can inflate them. In 99 chalcogenide cells the electronic constant was a median 6% above that of a method in VASP, and the static one 9%.", "electronic_dielectric_constant": 7.54, "static_dielectric_constant": 9.89, "mean_born_charges_e": {"As": 1.81, "Ge": 2.44, "Se": -0.82}}, "run_times": ["r²SCAN+rVV10 relaxation, perturbation theory with a field and Allen–Feldman sums in our DFT code (103 atoms): 1,100 s on 16 vCPUs (AMD EPYC)."]}